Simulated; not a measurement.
{"material": "amorphous Si₇₂B₁₂Al₉Y₇ oxide", "family": "silicate glasses and oxynitrides", "design": {"base": "Si", "second": "B", "second_percent": 12, "third": "Al", "third_percent": 9, "fourth": "Y", "fourth_percent": 7, "nitrogen": 0}, "nominal_atomic_percent": {"Al": 3.15, "B": 4.2, "O": 65.03, "Si": 25.17, "Y": 2.45}, "method": "One cell of this glass, which learned potentials quenched from the melt and DFT then relaxed. One cell's values scatter about the glass's. Springs kept the hot anions from pairing. So fast a quench leaves more disorder than a real glass has, and the composition may really crystallise or unmix. VASP then calculated the cells in r²SCAN+rVV10 at one k-point, without spin. A cell counts as relaxed if no force is over 0.15 eV/Å. A learned potential proposes how the ions follow a strain or a field, and directions in which it slides are pinned. That can leave one cell's modulus a fifth too high. The moduli are Voigt's averages, an upper bound. Neighbours are counted within 1.32 times the cation's usual distance to its three nearest anions, and their means are over the cations. The mean bond length averages each kind of bond's median. The formation energy is from the elements' crystals and molecules, whose runs had their own cutoff and k-meshes, with no correction. The electrons' responses are plain r²SCAN's. The spectrum is of independent electrons on a finer mesh, with the empty bands raised by HSE06's shift. Tauc's line is fitted where α is 30,000 to 200,000 per cm, and no gap is given where it ends well below the cells' lowest transitions. The index is at 633 nm, from ε∞ in a finite field, with that spectrum's dispersion.", "check_against_measurements": {"summary": "Against measurements on dense films and bulk glasses of oxides and oxynitrides, this method's mean error, and its root-mean-square error in a change, were: density 1% low and 5% (45 cases); Young's modulus 18% low and 21% (29 cases); index 1% high and 3% (34 cases); dielectric constant κ 3% low and 37% (76 cases); Tauc gap 13% low and 23% (31 cases, and 1 with no value). Over amorphous materials of all sorts, they were 1% high and 2% for 50 bond lengths, and 1% high and 13% for 53 coordination numbers. No formation energy or thermal conductivity was compared.", "properties": {"density": {"bar": "met", "least_change_taken_as_resolved": "12%"}, "Young's modulus": {"bar": "missed, with an error in a change of 21% (23% among films), against a bar of 11% and 64% for predicting no change", "least_change_taken_as_resolved": "26%"}, "refractive index": {"bar": "missed, with an error in a change of 4.1% among films, against a bar of 3.5% and 19% for predicting no change", "least_change_taken_as_resolved": "7%"}, "dielectric constant κ": {"bar": "missed, with an error in a change of 37% (45% among films), against a bar of 15% and 90% for predicting no change", "least_change_taken_as_resolved": "45%"}, "Tauc gap": {"bar": "missed, with an error in a change of 23%, against a bar of 9% and 39% for predicting no change", "least_change_taken_as_resolved": "26%"}, "mean bond length": {"bar": "missed, with an error in a change of 2.7% among films, against a bar of 2% and 22% for predicting no change", "least_change_taken_as_resolved": "4%"}, "mean coordination number": {"bar": "missed, with an error in a change of 13% (15% among films), against a bar of 10% and 69% for predicting no change", "least_change_taken_as_resolved": "17%"}}}, "atoms_in_the_cell": {"Al": 4, "B": 4, "O": 67, "Si": 26, "Y": 2}, "density_g_per_cm3": 2.397, "youngs_modulus_gpa": 61.437, "mean_coordination": 4.0, "mean_bond_length_angstrom": 1.655, "formation_energy_ev_per_atom": -2.98, "static_dielectric_constant": 4.641, "refractive_index": 1.506, "tauc_gap_ev": 6.88, "bulk_modulus_gpa": 41.149, "shear_modulus_gpa": 24.552, "electronic_dielectric_constant": 2.241, "hse06_gap_between_levels_at_gamma_ev": 6.59, "failures": [], "structure_from_the_learned_potential": {"cubic_cell_side_angstrom": 11.403, "positions_angstrom": {"Al": [[1.403, 2.496, 1.381], [7.329, 1.569, 5.256], [11.191, 10.978, 1.169], [8.627, 0.447, 9.303]], "B": [[2.236, 4.107, 9.304], [0.995, 2.251, 8.41], [5.774, 1.163, 8.981], [3.174, 10.919, 5.053]], "O": [[1.531, 8.049, 10.147], [10.958, 6.965, 4.959], [0.169, 9.931, 8.845], [8.782, 0.722, 4.552], [9.214, 1.849, 1.905], [1.237, 2.732, 5.634], [1.324, 10.404, 11.243], [1.516, 8.412, 6.058], [6.202, 4.826, 10.831], [4.199, 6.678, 4.124], [3.035, 4.902, 2.562], [7.95, 5.319, 1.282], [4.545, 0.608, 8.88], [6.075, 2.318, 8.435], [1.378, 2.263, 3.102], [10.406, 2.6, 4.122], [4.352, 10.184, 5.193], [5.095, 9.921, 10.305], [5.114, 4.137, 3.819], [7.447, 2.948, 6.267], [1.155, 4.488, 10.055], [7.97, 6.508, 9.819], [6.213, 3.36, 1.562], [2.817, 1.921, 0.543], [3.356, 4.842, 9.206], [2.351, 6.115, 0.377], [10.265, 8.899, 6.705], [5.396, 5.842, 1.831], [0.417, 0.269, 5.23], [2.272, 10.401, 4.175], [4.389, 1.815, 2.626], [2.168, 2.923, 8.601], [0.061, 1.343, 0.721], [10.043, 7.868, 9.141], [8.27, 7.917, 1.366], [6.669, 9.019, 5.646], [9.828, 6.199, 2.769], [8.631, 1.75, 8.216], [7.251, 10.196, 0.458], [6.782, 0.383, 9.718], [10.248, 5.23, 9.247], [9.857, 9.981, 0.812], [6.641, 0.134, 6.062], [0.968, 6.577, 2.563], [2.781, 10.074, 9.006], [10.022, 6.519, 0.088], [8.226, 9.942, 2.95], [4.014, 7.228, 10.089], [1.033, 1.113, 7.652], [2.937, 0.592, 5.846], [10.158, 3.422, 11.17], [1.023, 10.106, 2.192], [9.252, 0.923, 10.832], [3.562, 6.859, 7.477], [5.706, 5.93, 8.557], [11.063, 9.431, 4.371], [6.667, 1.982, 3.766], [5.327, 0.738, 0.384], [0.367, 4.691, 4.138], [2.991, 8.574, 0.827], [10.828, 0.155, 2.97], [5.041, 9.8, 7.592], [9.017, 10.321, 8.562], [3.415, 11.003, 1.597], [7.72, 4.249, 8.629], [0.903, 4.151, 1.296], [11.201, 2.667, 8.916]], "Si": [[1.432, 9.604, 9.749], [11.21, 6.104, 3.603], [9.733, 1.357, 3.385], [3.989, 1.093, 1.255], [5.736, 10.208, 6.147], [1.78, 5.425, 1.706], [2.306, 9.967, 1.165], [11.022, 3.97, 9.885], [6.424, 4.867, 1.027], [5.609, 2.834, 2.984], [4.348, 10.396, 8.934], [10.179, 9.251, 8.342], [6.116, 10.946, 11.054], [0.549, 3.097, 4.2], [1.424, 1.19, 6.094], [9.581, 6.542, 9.924], [2.756, 7.449, 11.057], [4.132, 6.207, 8.797], [4.448, 5.464, 3.134], [7.535, 2.852, 7.85], [9.032, 6.497, 1.389], [9.92, 1.96, 0.421], [6.892, 5.353, 9.464], [0.628, 10.691, 3.901], [0.019, 8.375, 5.599], [8.426, 9.531, 1.42]], "Y": [[8.547, 9.92, 4.974], [3.58, 7.891, 5.704]]}}, "structure_relaxed_by_dft": {"cubic_cell_side_angstrom": 11.387, "positions_angstrom": {"Al": [[1.393, 2.497, 1.38], [7.323, 1.569, 5.248], [11.174, 10.957, 1.164], [8.598, 0.452, 9.282]], "B": [[2.247, 4.093, 9.288], [1.001, 2.228, 8.408], [5.755, 1.173, 8.959], [3.179, 10.901, 5.039]], "O": [[1.521, 8.034, 10.138], [10.936, 6.953, 4.962], [0.153, 9.924, 8.832], [8.778, 0.722, 4.561], [9.199, 1.843, 1.904], [1.243, 2.723, 5.637], [1.309, 10.388, 11.23], [1.506, 8.42, 6.069], [6.187, 4.807, 10.803], [4.22, 6.674, 4.124], [3.028, 4.893, 2.578], [7.939, 5.302, 1.272], [4.523, 0.617, 8.868], [6.064, 2.321, 8.398], [1.38, 2.247, 3.099], [10.398, 2.598, 4.117], [4.359, 10.165, 5.183], [5.079, 9.915, 10.298], [5.126, 4.129, 3.816], [7.443, 2.968, 6.232], [1.164, 4.475, 10.047], [7.962, 6.492, 9.818], [6.201, 3.345, 1.552], [2.81, 1.94, 0.537], [3.363, 4.839, 9.181], [2.357, 6.102, 0.384], [10.237, 8.894, 6.696], [5.381, 5.826, 1.819], [0.423, 0.258, 5.225], [2.276, 10.372, 4.164], [4.373, 1.814, 2.634], [2.176, 2.902, 8.595], [0.061, 1.341, 0.719], [10.027, 7.857, 9.124], [8.248, 7.902, 1.358], [6.691, 9.024, 5.655], [9.817, 6.178, 2.763], [8.609, 1.73, 8.166], [7.239, 10.191, 0.465], [6.765, 0.392, 9.7], [10.241, 5.223, 9.231], [9.845, 9.957, 0.793], [6.612, 0.163, 6.073], [0.973, 6.581, 2.572], [2.764, 10.061, 8.996], [10.019, 6.514, 0.093], [8.234, 9.93, 2.949], [4.014, 7.22, 10.071], [1.032, 1.088, 7.649], [2.945, 0.593, 5.83], [10.141, 3.426, 11.161], [1.016, 10.082, 2.192], [9.232, 0.928, 10.807], [3.551, 6.869, 7.461], [5.706, 5.927, 8.529], [11.043, 9.408, 4.362], [6.668, 1.957, 3.746], [5.317, 0.749, 0.388], [0.382, 4.686, 4.138], [2.994, 8.563, 0.824], [10.812, 0.15, 2.962], [5.03, 9.795, 7.586], [8.976, 10.302, 8.553], [3.391, 11.004, 1.589], [7.719, 4.235, 8.62], [0.888, 4.152, 1.309], [11.188, 2.654, 8.912]], "Si": [[1.415, 9.591, 9.737], [11.192, 6.093, 3.606], [9.721, 1.353, 3.384], [3.977, 1.105, 1.252], [5.736, 10.201, 6.147], [1.778, 5.42, 1.714], [2.297, 9.951, 1.165], [11.012, 3.963, 9.875], [6.412, 4.854, 1.016], [5.607, 2.821, 2.979], [4.329, 10.386, 8.926], [10.148, 9.242, 8.332], [6.107, 10.94, 11.041], [0.559, 3.09, 4.202], [1.429, 1.18, 6.092], [9.573, 6.533, 9.913], [2.755, 7.435, 11.039], [4.131, 6.206, 8.773], [4.45, 5.453, 3.134], [7.526, 2.853, 7.815], [9.017, 6.485, 1.387], [9.902, 1.959, 0.419], [6.884, 5.343, 9.443], [0.63, 10.666, 3.892], [0.01, 8.363, 5.6], [8.415, 9.515, 1.416]], "Y": [[8.549, 9.907, 4.976], [3.562, 7.884, 5.684]]}}, "run_times": ["melt and quench on the learned potential PET-MAD-S 1.6 (with VASP's single points, to correct its pressure), 6 runs (100 to 103 atoms): 4,561 to 7,177 s each on 4 vCPUs (AMD EPYC, Intel Xeon).", "r²SCAN+rVV10 relaxation in VASP, 6 runs (100 to 103 atoms): 313 to 926 s each on 16 vCPUs (AMD EPYC).", "r²SCAN response to a field in VASP, 4 runs (100 to 103 atoms): 845 to 1,879 s each on 16 vCPUs (AMD EPYC, Intel Xeon).", "r²SCAN+rVV10 force constants in VASP, 4 runs (100 to 103 atoms): 627 to 889 s each on 16 vCPUs (AMD EPYC).", "r²SCAN+rVV10 elastic constants in VASP, 6 runs (100 to 103 atoms): 819 to 2,569 s each on 16 vCPUs (AMD EPYC, Intel Xeon).", "HSE06 levels in VASP, 4 runs (100 to 103 atoms): 186 to 209 s each on 16 vCPUs (AMD EPYC).", "r²SCAN optical spectrum in VASP, 4 runs (100 to 103 atoms): 501 to 785 s each on 16 vCPUs (AMD EPYC).", "r²SCAN response to a field in VASP (again, by damped steps, as the Born charges had missed their sum rule) (103 atoms): 2,459 s on 16 vCPUs (AMD EPYC)."]}